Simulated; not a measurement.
{"formula": "CaGaB3O7", "space_group": "Cmme", "property": "spin–orbit splittings at the band edges", "method": {"name": "r²SCAN with spin–orbit coupling", "program": "dft", "known_error": "In our tests on 11 semiconductors with no atom heavier than tellurium, r²SCAN's split-off energies were typically 5% under the measured ones (in Carrier and Wei, arXiv:cond-mat/0403409), while its gaps are usually too narrow, and its spin splittings have had only one test against measurement (Sakano et al., arXiv:1205.3005)."}, "notes": ["The bands, and so the gap, were made self-consistent with spin–orbit coupling, with no atom moved.", "The crystal has an inversion, which with time reversal keeps every level twofold, so no band's spins are split.", "Coordinates of k are in the reciprocal axes of the conventional cell.", "The remaining notes are on the crystal's structure and ground state.", "The gap in r²SCAN is typically 20 to 30% too narrow, by our tests."], "values": {"r²SCAN_gap_without_the_coupling_eV": 5.45, "r²SCAN_gap_with_the_coupling_eV": 5.45, "valence_top_at": "zone-boundary point k = (0, 1, 0)", "conduction_bottom_at": "Γ", "valence_spin_splitting_meV": 0, "valence_spin_splitting_coefficient_α_eV_Å": 0, "conduction_spin_splitting_meV": 0, "conduction_spin_splitting_coefficient_α_eV_Å": 0}, "structure": {"cell": {"a": 7.968, "b": 11.806, "c": 4.464}, "sites": [["Ca", "4e", 0.25, 0.25, 0], ["Ga", "4c", 0, 0, 0], ["B", "4b", 0.25, 0, 0.5], ["B", "8m", 0, 0.1379, 0.4599], ["O", "4g", 0, 0.25, 0.3296], ["O", "8m", 0, 0.1356, 0.7735], ["O", "16o", 0.1478, 0.0748, 0.3085]], "relaxed_in": "r²SCAN", "starting_structure": "a guess, made by putting other elements into another crystal's structure, and relaxing or resizing it with learned potentials"}, "ground_state": {"method": "r²SCAN", "program": "dft", "energy_above_hull_meV_per_atom": 4, "magnetic_order": "none"}, "notes_on_the_results": {"notes": ["Without the coupling, neither edge is a threefold level that lies clear of the other bands, so no split-off energy is given."]}, "run_times": {"this_property": ["r²SCAN+SOC single point with band energies (24 atoms, 54 k-points, with a search for the band edges over many further k-points): 15 s on 16 vCPUs (AMD EPYC)."]}}